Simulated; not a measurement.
{"formula": "MnSnO4", "space_group": "I4_1md", "property": "altermagnetism and spin splitting", "method": {"name": "r²SCAN+U (U = 1.7 eV on Mn)", "program": "dft", "known_error": "Its classing of a given order agreed with a second analysis for all 137 antiferromagnets in our tests, so it is as sure as the calculated order and structure."}, "notes": ["These values belong to the calculated collinear order, which may well not be the real one, and another order would have others.", "The values leave out spin–orbit coupling.", "The remaining notes are on the crystal's structure and ground state.", "In our tests on oxides, the gap in r²SCAN with a U missed measured ones by 0.5 eV on average, and was about as often too wide as too narrow.", "r²SCAN+U can choose the wrong magnetic order, or give one to a crystal that really has none."], "structure": {"cell": {"a": 6.478, "c": 6.119}, "sites": [["Mn", "4a", 0, 0, 0], ["Sn", "4a", 0, 0, 0.4963], ["O", "8b", 0, 0.303, 0.0107], ["O", "8b", 0, 0.3102, 0.4804]], "relaxed_in": "r²SCAN+U (U = 1.7 eV on Mn)", "starting_structure": "a calculated one from the Alexandria database"}, "values": {"is_altermagnet": false, "largest_spin_moment_within_a_sphere_μB": 2.62, "best_other_order_less_best_altermagnet_meV_per_magnetic_atom": -2.9}, "ground_state": {"method": "r²SCAN+U", "program": "dft", "energy_above_hull_meV_per_atom": 65, "magnetic_order": "antiferromagnetic"}, "notes_on_the_results": {"notes": ["In the calculated order, spins are opposed in 3/4 of the Mn–Mn pairs at 3.58 Å. The real crystal's pattern can be another.", "It isn't an altermagnet, since a translation takes one spin's atoms to the other's, which makes the two spins' bands the same at every k-point. Of the orders that were searched, the best altermagnet lies 2.9 meV per Mn higher. That compares the best order of each sort on the structure and k-points of the search's rougher runs, and so leaves out what each gains by relaxing.", "The remaining notes are on the crystal's structure and ground state.", "The crystal lies 65 meV per atom above another structure of this formula, one from our own calculations in space group Pbcn."]}}